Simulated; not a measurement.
{"formula": "Ag2CoGaF7", "space_group": "Imma", "property": "Bader charges", "method": {"name": "r²SCAN+U (U = 2.3 eV on Co), with Bader's analysis of the density", "program": "our DFT code", "known_error": "In our tests on over 100 crystals, our DFT code's and VASP's mean charges of an element differed by 0.01 e in the median, and by about 0.3 e at most, in perchlorates, where our DFT code's match a calculation with all the electrons."}, "notes": ["A Bader charge is not an oxidation state: in a salt it's usually smaller, and in an alloy it also counts how the atoms share the space.", "Our own script averages the atoms' charges, and gives any maximum of the density on a bond between two like atoms of a non-metal or metalloid to those atoms.", "The remaining notes are on the crystal's structure and ground state.", "In our tests on five chlorides and bromides, the gap in r²SCAN with a U was up to 1.5 eV too narrow. We have tested no fluoride, whose gap may be several eV too narrow.", "r²SCAN+U can choose the wrong magnetic order, or give one to a crystal that really has none."], "values": {"mean_charges_e": {"Ag": 0.81, "Co": 1.57, "Ga": 2.2, "F": -0.77}, "mean_basin_volumes_Å3": {"Ag": 19.6, "Co": 9.0, "Ga": 6.4, "F": 12.9}}, "structure": {"cell": {"a": 7.3, "b": 10.249, "c": 7.751}, "sites": [["Ag", "4a", 0, 0, 0], ["Ag", "4c", 0.25, 0.25, 0.25], ["Co", "4d", 0.25, 0.25, 0.75], ["Ga", "4b", 0, 0, 0.5], ["F", "4e", 0, 0.25, 0.8539], ["F", "8h", 0, 0.0867, 0.2812], ["F", "16j", 0.1879, 0.1155, 0.5651]], "relaxed_in": "r²SCAN+U (U = 2.3 eV on Co)", "starting_structure": "a calculated one from the Materials Cloud three-dimensional crystals database, as copied in the data set Massive Atomic Diversity"}, "ground_state": {"method": "r²SCAN+U", "program": "our DFT code", "energy_above_hull_meV_per_atom": 9, "magnetic_order": "antiferromagnetic"}, "run_times": {"this_property": ["Our DFT code, r²SCAN+U single point with Bader charges (22 atoms, 5×5×5 k-mesh, spin-polarised): 43 s on 16 vCPUs (AMD EPYC)."]}}